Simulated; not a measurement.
{"formula": "MgHgS2", "space_group": "P3m1", "property": "band gap under pressure", "method": {"name": "r²SCAN, from cells of slightly less and more volume with the shape and atoms relaxed, at 0 K", "program": "dft", "known_error": "In our tests of r²SCAN on nine mostly stiff crystals without moments, the gap's dE/d ln V was on average 1.0 eV from the measured one and its dE/dP 7 meV per GPa, though a soft crystal's error per GPa can be many times that."}, "notes": ["The slopes leave out spin–orbit coupling, which can change them.", "The remaining notes are on the crystal's structure and ground state.", "The gap in r²SCAN is typically 20 to 30% too narrow, by our tests."], "caution": "Some of these results are doubtful; see the notes after them.", "structure": {"cell": {"a": 3.884, "c": 6.627}, "sites": [["Mg", "1a", 0, 0, 0], ["Hg", "1b", "1/3", "2/3", 0.4736], ["S", "1b", "1/3", "2/3", 0.837], ["S", "1c", "2/3", "1/3", 0.257]], "relaxed_in": "r²SCAN", "starting_structure": "a calculated one from the Alexandria database"}, "values": {"gap_slope_with_pressure_meV_per_GPa": 38.0, "gap_slope_with_log_volume_eV": -2.22, "least_direct_gap_slope_with_log_volume_eV": -2.22, "hydrostatic_bulk_modulus_GPa": 58.5}, "ground_state": {"method": "r²SCAN", "program": "dft", "energy_above_hull_meV_per_atom": 89, "band_gap_eV": 1.26, "band_gap_with_spin_orbit_eV": 1.24, "magnetic_order": "none"}, "notes_on_the_results": {"notes": ["With 2% less and more volume (steps of 0.02 in ln V), and the shape and atoms relaxed, the pressure changes by +1.23 and −1.11 GPa, which is a bulk modulus of 58.5 GPa. Each 1% of volume changes a by 0.42% and c by 0.17%.", "The r²SCAN gap changes by +44 meV when squeezed and by −45 meV when stretched, so dE/d ln V is −2.22 eV and dE/dP is 38.0 meV per GPa.", "The gap stays direct, so the least direct gap has nearly the same slope.", "A small strain leads to a lower energy, so the structure may be unstable, and these results are for it with its symmetry kept.", "The remaining notes are on the crystal's structure and ground state.", "Another structure of this formula, one from Alexandria in space group Pna2_1, lies 54 meV per atom below the crystal."]}, "run_times": {"this_property": ["r²SCAN relaxation in a fixed cell, 5 runs (4 atoms, 450 k-points): from 6 s (1 step) to 19 s (4 steps) on 4 vCPUs, summing to 65 s.", "r²SCAN single point with band energies, 3 runs (4 atoms, 144 k-points, bands at 51 k-points): 5 s each on 4 vCPUs (AMD EPYC), summing to 15 s.", "Together these used 5.3 vCPU-minutes."]}}